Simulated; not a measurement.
{"material": "amorphous Mg₀.₇Al₀.₃O₁.₁₅ on GaSb", "family": "amorphous insulators on silicon, germanium and other cubic channels", "design": {"channel": "GaSb", "host": "Mg", "guest": "Al", "share": 0.3, "nitrogen": 0}, "what": "one cell of amorphous Mg₀.₇Al₀.₃O₁.₁₅", "formula": "Al18Mg42O69", "method": "Quenched from the melt with the learned potential PET-MAD, which also gave the vibrations, and relaxed with its cell in r²SCAN (our DFT code). The gap with vibrations is from one snapshot, so its difference from the gap at rest is noisy. A gap is at Γ. It passes over one filled level for every 20 anions, and up to as many empty ones that are spread over fewer than ten atoms. The optical permittivity is from r²SCAN in VASP.", "check_against_measurements": {"summary": "This method failed its check, against internal photoemission from one group on 12 channels and photoemission from seven groups on silicon. Between channels, a change in the insulator's conduction edge over the channel's valence edge was 0.68 eV off (root mean square), where 0.5 was allowed and predicting no change gives 0.70. A change of insulator was 0.69 eV off for electrons, against 0.64, and 0.87 for holes, against 0.92. Without silica, both were about twice as far off as predicting no change. Against internal photoemission, the conduction edges of insulators other than silica lay 0.5 eV too low on silicon, on average, and 0.5 eV too high on germanium. Barriers for holes were 0.7 eV too high on average, and Al₂O₃'s and HfO₂'s on silicon 0.9 to 2.3 eV too high. Nine of the alloy channels weren't compared, SiGe among them. The channel's gap, which the barrier for electrons subtracts, is unchecked, as are the density, the permittivity and the bonds.", "properties": {}}, "caveats": ["By our own rule, a cell is partly crystallised if its cations' strongest Bragg peak is over half a perfect crystal's. Glassy ones have 0.15 to 0.4 of it, and some lie between.", "The hybrid's gaps of these glasses can miss those of real films by about 2 eV either way. Silica's is 9.9 eV against a measured 8.9 (Afanas'ev and Stesmans, 2000)."], "quench_ps": 14.1, "partly_crystallised": false, "density_g_cm3": 2.908, "optical_permittivity_zz": 2.765, "gap_ev": {"r2scan": 3.598, "hse06": 4.592, "dielectric_dependent_pbe0": 6.401, "dielectric_dependent_pbe0_with_vibrations": 6.26}, "cations": {"Al": {"anions_around": 4.111, "median_bond_angstrom": 1.77}, "Mg": {"anions_around": 4.595, "median_bond_angstrom": 2.028}}, "largest_force_left_ev_angstrom": 0.024, "structure_from_learned_potential": {"lattice_angstrom": [[11.424, 0.0, 0.0], [0.0, 11.424, 0.0], [0.0, 0.0, 11.424]], "sites_fractional": [["Mg", 0.1006, 0.6503, 0.8836], ["O", 0.1649, 0.094, 0.1914], ["O", 0.3234, 0.0816, 0.3798], ["O", 0.5674, 0.1001, 0.2736], ["Al", 0.9744, 0.491, 0.4728], ["O", 0.7406, 0.52, 0.764], ["O", 0.0108, 0.3808, 0.5704], ["Mg", 0.0464, 0.8396, 0.2423], ["O", 0.3565, 0.1549, 0.6302], ["Al", 0.0529, 0.3855, 0.9723], ["Mg", 0.104, 0.0911, 0.8327], ["Mg", 0.6941, 0.5657, 0.478], ["Mg", 0.9845, 0.8981, 0.5515], ["Mg", 0.0047, 0.1167, 0.1375], ["Al", 0.9179, 0.6803, 0.0834], ["Al", 0.5074, 0.9016, 0.8267], ["O", 0.5555, 0.4097, 0.6417], ["O", 0.1691, 0.2206, 0.5263], ["Al", 0.036, 0.1559, 0.5677], ["Mg", 0.4569, 0.5587, 0.5763], ["O", 0.874, 0.1787, 0.262], ["O", 0.71, 0.7108, 0.3648], ["O", 0.3662, 0.4575, 0.9895], ["O", 0.0103, 0.0407, 0.9738], ["Al", 0.268, 0.9985, 0.2614], ["Mg", 0.8879, 0.6949, 0.3605], ["O", 0.6974, 0.9797, 0.1116], ["Mg", 0.6331, 0.1264, 0.8587], ["O", 0.7871, 0.7514, 0.1169], ["O", 0.8695, 0.5989, 0.5084], ["O", 0.2985, 0.4706, 0.5818], ["Al", 0.6111, 0.0253, 0.4016], ["O", 0.3942, 0.8219, 0.7626], ["O", 0.8021, 0.1752, 0.9954], ["Mg", 0.483, 0.0436, 0.5962], ["Mg", 0.1234, 0.5381, 0.2753], ["O", 0.1368, 0.3096, 0.8678], ["O", 0.3227, 0.7142, 0.4942], ["O", 0.315, 0.2441, 0.0798], ["O", 0.6221, 0.6841, 0.9298], ["Al", 0.9988, 0.8924, 0.9167], ["Mg", 0.7647, 0.1378, 0.6001], ["O", 0.6364, 0.8525, 0.7604], ["O", 0.9014, 0.1335, 0.4957], ["O", 0.457, 0.5888, 0.7638], ["O", 0.7003, 0.2827, 0.8281], ["Mg", 0.0421, 0.3462, 0.7308], ["O", 0.4959, 0.349, 0.2344], ["Mg", 0.2708, 0.0854, 0.044], ["O", 0.2121, 0.8596, 0.3019], ["O", 0.0847, 0.9177, 0.7951], ["O", 0.218, 0.6722, 0.7613], ["Mg", 0.5308, 0.0306, 0.106], ["O", 0.6953, 0.4003, 0.3907], ["Mg", 0.6821, 0.8244, 0.9989], ["O", 0.84, 0.8891, 0.8985], ["Mg", 0.3481, 0.7027, 0.3203], ["Mg", 0.4392, 0.205, 0.3264], ["O", 0.5469, 0.9171, 0.4964], ["O", 0.8407, 0.8426, 0.6326], ["Mg", 0.7715, 0.876, 0.2294], ["Mg", 0.4658, 0.3302, 0.0709], ["Mg", 0.6923, 0.8157, 0.5086], ["O", 0.4843, 0.7607, 0.226], ["O", 0.5009, 0.0512, 0.7767], ["O", 0.9933, 0.6649, 0.2212], ["Mg", 0.8992, 0.0292, 0.3514], ["Mg", 0.4844, 0.4492, 0.8564], ["O", 0.1306, 0.5205, 0.0018], ["O", 0.2219, 0.3871, 0.3114], ["Mg", 0.8641, 0.2046, 0.8347], ["Mg", 0.4401, 0.8075, 0.5736], ["O", 0.1052, 0.016, 0.5328], ["Mg", 0.1822, 0.3845, 0.481], ["O", 0.3234, 0.6968, 0.9789], ["Mg", 0.2873, 0.3184, 0.9278], ["Mg", 0.1909, 0.2719, 0.1946], ["O", 0.4916, 0.5751, 0.3847], ["Al", 0.7775, 0.9112, 0.7572], ["Mg", 0.841, 0.0106, 0.0279], ["Al", 0.6892, 0.2936, 0.9953], ["O", 0.7296, 0.3285, 0.1503], ["O", 0.9546, 0.8532, 0.3891], ["O", 0.3634, 0.9765, 0.1391], ["O", 0.9305, 0.9608, 0.1828], ["Mg", 0.3882, 0.4396, 0.3398], ["O", 0.0005, 0.175, 0.7197], ["O", 0.5714, 0.1845, 0.018], ["Al", 0.8665, 0.5233, 0.8531], ["Mg", 0.389, 0.3305, 0.6218], ["O", 0.0373, 0.3051, 0.1042], ["Al", 0.637, 0.4102, 0.2475], ["Mg", 0.2025, 0.8446, 0.4732], ["O", 0.6131, 0.1339, 0.5151], ["O", 0.0231, 0.7624, 0.9961], ["Mg", 0.9418, 0.6909, 0.6405], ["Mg", 0.7188, 0.1497, 0.1812], ["O", 0.8598, 0.5577, 0.0043], ["Mg", 0.413, 0.8117, 0.0795], ["O", 0.1083, 0.5587, 0.447], ["O", 0.519, 0.9063, 0.977], ["O", 0.9389, 0.4187, 0.3421], ["O", 0.7648, 0.0654, 0.7541], ["O", 0.2696, 0.094, 0.8746], ["O", 0.2727, 0.5971, 0.204], ["O", 0.597, 0.6779, 0.5835], ["O", 0.9292, 0.38, 0.8678], ["Al", 0.3559, 0.6828, 0.8263], ["Al", 0.5823, 0.6606, 0.286], ["Al", 0.2779, 0.5654, 0.0537], ["O", 0.4356, 0.3138, 0.4545], ["Mg", 0.2104, 0.8467, 0.7088], ["O", 0.0934, 0.77, 0.5884], ["O", 0.7634, 0.3087, 0.5954], ["Mg", 0.2038, 0.6197, 0.5831], ["O", 0.6008, 0.4203, 0.9817], ["O", 0.7437, 0.9579, 0.3791], ["O", 0.3116, 0.9404, 0.579], ["O", 0.641, 0.5528, 0.1959], ["O", 0.4068, 0.2952, 0.8077], ["Al", 0.2545, 0.0855, 0.5248], ["Al", 0.3763, 0.1467, 0.7825], ["O", 0.9706, 0.6075, 0.7821], ["Mg", 0.6797, 0.569, 0.0334], ["Al", 0.6929, 0.3833, 0.7096], ["Mg", 0.8473, 0.2958, 0.4328], ["Mg", 0.6212, 0.6624, 0.7609], ["Mg", 0.8971, 0.3379, 0.1993], ["Mg", 0.5993, 0.3101, 0.5019]]}, "structure_after_r2scan": {"lattice_angstrom": [[11.512, -0.125, -0.053], [-0.125, 11.553, -0.003], [-0.053, -0.003, 11.21]], "sites_fractional": [["Mg", 0.1034, 0.6547, 0.8853], ["O", 0.166, 0.0973, 0.1874], ["O", 0.321, 0.0854, 0.3807], ["O", 0.568, 0.0995, 0.274], ["Al", 0.9771, 0.4979, 0.4689], ["O", 0.7423, 0.5196, 0.7641], ["O", 0.9992, 0.3808, 0.5638], ["Mg", 0.041, 0.8411, 0.2415], ["O", 0.3531, 0.1544, 0.63], ["Al", 0.0561, 0.3876, 0.9693], ["Mg", 0.1027, 0.087, 0.8277], ["Mg", 0.6976, 0.5692, 0.4843], ["Mg", 0.9846, 0.8925, 0.5407], ["Mg", 0.0058, 0.1204, 0.1343], ["Al", 0.9198, 0.68, 0.0833], ["Al", 0.5096, 0.902, 0.8272], ["O", 0.5535, 0.4089, 0.651], ["O", 0.1649, 0.2239, 0.5325], ["Al", 0.031, 0.156, 0.567], ["Mg", 0.4578, 0.5541, 0.5777], ["O", 0.8783, 0.1798, 0.2552], ["O", 0.7066, 0.7099, 0.368], ["O", 0.3677, 0.4605, 0.9873], ["O", 0.0062, 0.0436, 0.9685], ["Al", 0.2637, 0.0016, 0.261], ["Mg", 0.8785, 0.6879, 0.3466], ["O", 0.6988, 0.9742, 0.1175], ["Mg", 0.6351, 0.1223, 0.86], ["O", 0.7966, 0.7522, 0.1298], ["O", 0.8733, 0.6012, 0.5053], ["O", 0.2989, 0.4684, 0.5838], ["Al", 0.6094, 0.0251, 0.4039], ["O", 0.3971, 0.8212, 0.7606], ["O", 0.7992, 0.1718, 1.0], ["Mg", 0.4699, 0.0393, 0.5911], ["Mg", 0.1249, 0.5385, 0.2709], ["O", 0.1382, 0.3164, 0.8625], ["O", 0.3278, 0.7133, 0.4971], ["O", 0.3165, 0.2465, 0.0774], ["O", 0.6272, 0.6835, 0.9335], ["Al", 0.9968, 0.8938, 0.9168], ["Mg", 0.7589, 0.137, 0.5984], ["O", 0.6352, 0.8544, 0.7572], ["O", 0.896, 0.1438, 0.495], ["O", 0.4561, 0.5924, 0.7628], ["O", 0.7032, 0.2783, 0.8306], ["Mg", 0.0384, 0.3449, 0.7266], ["O", 0.5, 0.3469, 0.2339], ["Mg", 0.2734, 0.0884, 0.0432], ["O", 0.2022, 0.8674, 0.3009], ["O", 0.0847, 0.9145, 0.7947], ["O", 0.219, 0.6742, 0.7591], ["Mg", 0.5328, 0.0267, 0.109], ["O", 0.6946, 0.4064, 0.3972], ["Mg", 0.6817, 0.8201, 0.0125], ["O", 0.8394, 0.887, 0.9003], ["Mg", 0.3606, 0.688, 0.3254], ["Mg", 0.4433, 0.2031, 0.3273], ["O", 0.5439, 0.9149, 0.4961], ["O", 0.8419, 0.842, 0.6329], ["Mg", 0.7823, 0.879, 0.2408], ["Mg", 0.4677, 0.3286, 0.067], ["Mg", 0.6945, 0.8195, 0.5075], ["O", 0.4873, 0.7568, 0.2247], ["O", 0.4986, 0.05, 0.7778], ["O", 0.9991, 0.6618, 0.22], ["Mg", 0.8992, 0.0398, 0.3518], ["Mg", 0.4833, 0.4499, 0.8501], ["O", 0.1324, 0.5224, 0.0014], ["O", 0.2221, 0.3873, 0.3093], ["Mg", 0.8652, 0.2005, 0.8389], ["Mg", 0.4515, 0.798, 0.58], ["O", 0.0948, 0.0211, 0.5254], ["Mg", 0.1804, 0.3852, 0.4792], ["O", 0.3224, 0.6976, 0.9792], ["Mg", 0.2867, 0.322, 0.9251], ["Mg", 0.1927, 0.2723, 0.1917], ["O", 0.4886, 0.5731, 0.3826], ["Al", 0.7774, 0.9106, 0.7572], ["Mg", 0.8405, 0.0087, 0.0307], ["Al", 0.6884, 0.2915, 0.9955], ["O", 0.7306, 0.3301, 0.151], ["O", 0.9359, 0.8473, 0.3804], ["O", 0.3616, 0.9777, 0.14], ["O", 0.9336, 0.967, 0.1834], ["Mg", 0.3899, 0.4338, 0.3373], ["O", 0.9976, 0.1749, 0.7209], ["O", 0.5723, 0.1808, 0.0206], ["Al", 0.8703, 0.5231, 0.8514], ["Mg", 0.3846, 0.3271, 0.6218], ["O", 0.0405, 0.3059, 0.1015], ["Al", 0.6401, 0.41, 0.2493], ["Mg", 0.2126, 0.8388, 0.4705], ["O", 0.6044, 0.1335, 0.5173], ["O", 0.0231, 0.7653, 0.9966], ["Mg", 0.9443, 0.6941, 0.6397], ["Mg", 0.721, 0.1491, 0.1788], ["O", 0.8588, 0.5597, 0.0037], ["Mg", 0.4082, 0.8135, 0.0831], ["O", 0.1146, 0.5557, 0.4474], ["O", 0.52, 0.9026, 0.9803], ["O", 0.9366, 0.4271, 0.3366], ["O", 0.7648, 0.0631, 0.7544], ["O", 0.2664, 0.0924, 0.8722], ["O", 0.2755, 0.5959, 0.2052], ["O", 0.5979, 0.6775, 0.5849], ["O", 0.9301, 0.3815, 0.8675], ["Al", 0.3567, 0.6842, 0.8252], ["Al", 0.5837, 0.6573, 0.2841], ["Al", 0.2804, 0.565, 0.0527], ["O", 0.4365, 0.3138, 0.4555], ["Mg", 0.2099, 0.8475, 0.7074], ["O", 0.0949, 0.7711, 0.5812], ["O", 0.757, 0.3063, 0.6002], ["Mg", 0.2078, 0.6179, 0.5847], ["O", 0.6003, 0.4155, 0.9768], ["O", 0.7437, 0.9655, 0.3881], ["O", 0.3034, 0.9441, 0.579], ["O", 0.6426, 0.5508, 0.1953], ["O", 0.4073, 0.2924, 0.8101], ["Al", 0.2469, 0.088, 0.5246], ["Al", 0.377, 0.145, 0.7842], ["O", 0.9747, 0.6073, 0.7806], ["Mg", 0.6806, 0.5621, 0.0293], ["Al", 0.692, 0.382, 0.7158], ["Mg", 0.8518, 0.3097, 0.4477], ["Mg", 0.6229, 0.6635, 0.7636], ["Mg", 0.8994, 0.3371, 0.1968], ["Mg", 0.598, 0.3103, 0.5065]]}, "run_times": ["r²SCAN and HSE06 on the channel's crystal in our DFT code (8 atoms): 64 s on 16 vCPUs (AMD EPYC).", "melt, quench and vibrations of the glass with PET-MAD, 6 runs (129 atoms): 3,215 to 3,412 s each on 4 vCPUs (AMD EPYC).", "r²SCAN relaxation of the glass in our DFT code, 6 runs (129 atoms): 93 to 545 s each on 16 vCPUs (AMD EPYC, Intel Xeon).", "levels of the glass in our DFT code, once with HSE06 and twice with dielectric-dependent PBE0, 6 runs (129 atoms): 276 to 616 s each on 16 vCPUs (AMD EPYC, Intel Xeon).", "melt and quench of the insulator on the channel with PET-MAD, 10 runs (300 atoms): 739 to 4,702 s each on 16 vCPUs (AMD EPYC, Intel Xeon).", "r²SCAN relaxation of the stack in our DFT code, 10 runs (300 atoms): 283 to 785 s each on 16 vCPUs (AMD EPYC, Intel Xeon)."]}